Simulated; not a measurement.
{"formula": "HgSb4S8", "space_group": "C2/c", "property": "the electronic and static permittivities, Born charges and optical vibrations at Γ", "method": {"name": "the dielectric response, starting from the crystal as relaxed in r²SCAN+D3", "program": "our DFT code", "run_in": "r²SCAN+D3", "as_run": ["Our DFT code calculated the response to a field and the vibrations at Γ by perturbation theory in r²SCAN+D3, for the relaxed crystal."], "by_quantity": ["birefringence: r²SCAN+D3, of the electrons alone, at long wavelengths; in size", "refractive index: r²SCAN+D3, of the electrons alone, at long wavelengths"], "in_general": "Perturbation theory gives the electronic permittivity and, except in most magnets, the Born charges. Where it can't take the ground state's functional, another stands in. Harmonic vibrations give the ions' part. Against measurements, r²SCAN's electronic permittivity was typically 5% off (HSE06's 2%), at worst 31% high or 66% low, and the top frequency 3%. Across 120 crystals, r²SCAN's static permittivity was typically 4% off below 20, and 21% above. Our DFT code gives the electrons' response and force constants. A repeat uses VASP. Our own scripts take slopes where runs give only forces or Berry phases, impose symmetry and sum rules, find the modes, and apply Gonze and Lee's formulas.", "caveats": ["In our tests r²SCAN's ε∞ was 7% above measurement in GaAs, but 29% in Cu₂O, whose band edge has d states."]}, "notes": ["Our DFT code calculated the response to a field and the vibrations at Γ by perturbation theory in r²SCAN+D3, for the relaxed crystal."], "caution": "Some of these results are doubtful; see the notes after them.", "structure": {"cell": {"a": 21.688, "b": 3.928, "c": 30.292, "beta": 104.12}, "sites": [["Hg", "4a", 0, 0, 0], ["Hg", "4e", 0, 0.5026, 0.25], ["Sb", "8f", 0.0745, 0.0237, 0.8694], ["Sb", "8f", 0.0746, 0.4797, 0.1193], ["Sb", "8f", 0.2142, 0.4686, 0.0422], ["Sb", "8f", 0.2142, 0.0513, 0.7921], ["S", "8f", 0.0388, 0.0025, 0.6719], ["S", "8f", 0.0387, 0.4979, 0.422], ["S", "8f", 0.0924, -0.0028, 0.5596], ["S", "8f", 0.0923, 0.5002, 0.3097], ["S", "8f", 0.1822, 0.4825, 0.2286], ["S", "8f", 0.1823, 0.0067, 0.9787], ["S", "8f", 0.2227, 0.0116, 0.6486], ["S", "8f", 0.2225, 0.4925, 0.8986]], "relaxed_in": "r²SCAN+D3", "starting_structure": "a measured one from the Crystallography Open Database"}, "values": {"electronic_permittivity": 10.19, "static_permittivity": 98.2, "refractive_index": 3.192, "birefringence": 0.642, "lowest_optical_vibration_at_Γ_in_cm⁻¹": 17, "highest_vibration_at_Γ_without_the_longitudinal_shift_in_cm⁻¹": 485, "highest_vibration_at_Γ_with_the_longitudinal_shift_in_cm⁻¹": 485}, "notes_on_the_results": {"notes": ["Electronic permittivity ε∞, with the ions held: 11.98 along b, and from 7.95 to 10.65 in the plane of a and c, with a mean of 10.19. Well below the gap and above the vibrations, the mean gives a refractive index of 3.192, and the birefringence is 0.642. Light that passes straight through the layers has indices of 3.253 and 3.461, which differ by 0.207. In r²SCAN+D3, whose gaps are usually too narrow, the least direct gap is only 1.46 eV, so the index and the figures that follow from it may be too large. In our tests r²SCAN's ε∞ was 7% above measurement in GaAs, but 29% in Cu₂O, whose band edge has d states.", "Born charges in e, as means over directions, with their range over an element's sites: Hg +1.61, Sb +4.45 to +4.67, S −2.72 to −1.91.", "Static permittivity, with the ions free and the cell held: 261 along b, and from 11.9 to 21.4 in the plane of a and c, with a mean of 98.2. For a field straight across the layers it is 12.4. Of the 88.0 that the ions add to the mean, 24.5 comes from the vibration at 35 cm⁻¹ (kinetic energy 47% Sb, 42% Hg and 11% S), 21.4 from that at 74 cm⁻¹ (58% S, 32% Sb and 11% Hg) and 14.1 from that at 33 cm⁻¹ (52% Sb, 35% Hg and 14% S). The lowest vibration that adds 0.1 or more is at 23 cm⁻¹ (47% Sb, 27% Hg and 26% S), and adds 0.92. The polar vibrations' mean frequency, weighted by what each adds and taken over inverse squares, is 39 cm⁻¹.", "Optical vibrations at Γ, without the longitudinal shift, run from 17 to 485 cm⁻¹, and number 153. The lowest one's kinetic energy is 78% Sb and 14% S, and the highest one's 100% S. With the field that a long polar wave brings, the polar vibrations reach 484 cm⁻¹ at most, so the highest frequency is still the 485 of one that isn't polar.", "The lowest frequency is too near zero to tell whether the crystal would distort, since for such a vibration a real one under 20 cm⁻¹ can't be told from an imaginary one."], "on_the_method": {"caveats": ["In r²SCAN+D3, whose gaps are usually too narrow, the least direct gap is only 1.46 eV, so the index and the figures that follow from it may be too large.", "The lowest frequency is too near zero to tell whether the crystal would distort, since for such a vibration a real one under 20 cm⁻¹ can't be told from an imaginary one."]}}, "run_times": {"this_calculation": ["Our DFT code, r²SCAN+D3 DFPT Γ-point phonons, permittivity and Born charges with their ground state (52 atoms, 27 k-points, 27-point k-mesh for the density and further k-points of its own for the field's response): 74 min on 16 vCPUs (Intel Xeon).", "Our DFT code, r²SCAN+D3 DFPT Γ-point phonons with their ground state (52 atoms, 90 k-points): 47 min on 16 vCPUs (AMD EPYC).", "Together these used 32 vCPU-hours."]}}